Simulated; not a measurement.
{"reaction": "[Hf(OH)₄(H₂O)₂] + NO₃⁻ + H⁺ ⇌ [Hf(NO₃)(OH)₃(H₂O)₃]", "what": "Exchange of hydroxide, oxide or water for NO₃⁻, and a proton, to give Hf(IV) with 1 × nitrate, at a net charge of 0", "ligand": {"name": "nitrate", "as_a_neutral_molecule": "HNO₃", "SMILES_without_its_movable_protons,_and_with_its_donors_numbered": "[O-:1][N+]([O-:2])=[O:3]"}, "about": "An equilibrium in water at 25 °C and infinite dilution, of the sort that decides what wet etches, cleans and polishes dissolve and keep in solution. A complex here has one central atom, and is given in its lowest form found, with whatever number of bound waters that has. Ions and ligands are crossed to fill series, so many of these species would really precipitate, polymerise or react further, or form too slowly to be seen, and none of that is considered.", "series": ["Exchange of hydroxide, oxide or water for NO₃⁻, and a proton, to give M(IV) with 1 × nitrate, at a net charge of 0", "Exchange of hydroxide, oxide or water for L, with a charge of −1, and a proton, to give Hf(IV) with 1 × L, at a net charge of 0", "Exchange of hydroxide, oxide or water for NO₃⁻, and a proton, to give Hf(IV) with n × nitrate, at a net charge of 0", "Exchange of hydroxide, oxide or water for NO₃⁻, and a proton, to give Hf(IV) with 1 × nitrate, at a net charge of q"], "method": {"solvent": "There are two models of the water, both inside a continuum. The fuller one gives each solute 12 explicit outer waters, beyond any that are bound to its centre. The other has no outer waters. The continuum has no hydrogen bonds, and hydrates small or highly charged ions too weakly, so without outer waters a reaction that neutralises charge is often too favourable by many powers of ten.", "structures": "The learned potential OrbMol-v2, with a cheap continuum and corrections from DFT, searched the number of bound waters, the donors, the protons' places, the shape and the conformation. The lowest forms were then relaxed in B3LYP-D4 by PySCF, in C-PCM water with SMD's radii, with def2-SVP on H to F, def2-TZVP on heavier atoms (less the main groups' f functions), and diffuse functions on N, chalcogens and halogens. They were ranked by their free energy in ωB97M-V, the main method, less 8 kJ/mol for each bound water, which is our estimate of its gain from outer waters. The lowest was given outer waters, as were any close second and any likely form with one or two more bound waters, which may last only among outer ones. The lowest of those was then taken, by that method and the potential's vibrations, or by DFT's own where those were in doubt. It's used in every method. The model with no outer waters uses the form from which that cluster was begun, which needn't be its own lowest. Except under its clusters, a species is described below as it is with no outer waters.", "outer_waters": "The learned potential searched about 250 arrangements of the outer waters on that form, and B3LYP-D4 relaxed the whole of the likeliest cluster in which the solute keeps its protons and ligands. Its vibrations are from one-sided differences of DFT's forces, less the potential's estimate of their anharmonic error. A solute X has the chemical potential of X(H₂O)₁₂, less that of (H₂O)₁₂ at a twelfth of the liquid's concentration. One minimum so stands for the liquid's many arrangements. Bound waters may come off as it relaxes, which leaves more than 12 outer ones, and those further ones are subtracted at water's own chemical potential. The solute's conformation isn't searched again among the waters, so it may keep an inner hydrogen bond that they would really open. A free ligand, or an ion with only water's ligands, usually has the mean of two or three independent searches. Any CCSD(T) value with outer waters is ωB97M-V's, plus what CCSD(T) changes in the reaction without them, in which each proton is for this counted as H₃O⁺ less H₂O. There is none if a species has another form among the waters.", "free_energies": "All methods share the terms for nuclear motion: a rigid rotor with B3LYP-D4's unscaled harmonic vibrations, from differences of its forces, with Grimme's free-rotor entropy for modes under about 100 cm⁻¹. Small imaginary wavenumbers, which waters' nearly free turns often give, count as real. The terms include the spin's multiplicity and the symmetry number, which for a complex and its clusters is that of its donors on the nearest ideal polyhedron, halved if it's chiral and its ligand isn't. A linear complex has the whole molecule's, if that is larger. Other forms, conformers and orbital degeneracy aren't counted. Solutes are at 1 mol/L, and water is the pure liquid.", "stand_ins": "So it searched again, with a closed-shell element standing in for the centre, for the outer waters of [Hf(OH)₄(H₂O)₂], and for the outer waters of [Hf(NO₃)(OH)₃(H₂O)₃]. DFT relaxed both results with the real element, and the second was taken if it was clearly lower or a new form.", "energies": "Final energies are single points by PySCF, in the def2-TZVPD basis with density fitting, in SMD's continuum of water at 25 °C, with SMD18's radii for Br and I and at least 2 Å for each metal. Elements past Kr have def2's scalar-relativistic core potentials, and there is no other relativity, no spin–orbit coupling and no counterpoise correction. The second continuum is C-PCM, with 1.2 times the van der Waals radii (1.32 Å for H, and at least 2.4 Å for metals) and no surface tensions. The values in a vacuum are on the same structures. There most ions with two or more negative charges don't bind their last electrons, which only the basis holds in. CCSD(T) is a composite estimate of its basis limit in a vacuum, with ωB97M-V's solvation energy added: Hartree–Fock in quadruple zeta, MP2's correlation extrapolated from triple and quadruple zeta (both by PySCF), and Psi4's DLPNO-CCSD(T) less its local MP2 in triple zeta, with its normal cut-offs, but for a tight one on pairs and looser ones on triples. The bases are jun-cc-pV(n+d)Z for H, B to F and Al to Cl, cc-pwCVnZ for the d block, and aug-cc-pwCVnZ less its highest diffuse shell for the heavier p block, with core potentials from Cu on. The d block's outer cores and the heavier p block's d shells are correlated, and other cores are frozen. On 14 small reactions of ours, the local approximation was 0.014 eV (0.6% of their mean size) from canonical CCSD(T) on average, and at most 0.04 eV (3%), and bound every complex a little too weakly.", "water": "With outer waters, a water molecule's chemical potential is the step from (H₂O)₁₂ to (H₂O)₁₃, by the means of about 16 searches of each. Without them, it's that of one molecule in the continuum, at 55.34 mol/L.", "protons": "With outer waters, the proton's chemical potential is calculated, as the step from (H₂O)₁₂ to H⁺(H₂O)₁₂. Without them it isn't calculated: its hydration free energy is −1112.5 kJ/mol, which Tissandier and colleagues derived from measurements (as given by Kelly, Cramer and Truhlar, J. Phys. Chem. B 111, 408).", "properties": "Charges, spins and Wiberg's bond orders are of ωB97M-V's orbitals in SMD, in intrinsic atomic orbitals that are built on the free atoms' Hartree–Fock orbitals. The frontier levels are that calculation's too, where the lowest empty one is often a diffuse state, and the dipole is about the centre of mass.", "tests": "Of 464 species that were searched again with twice the starts, 13 came out over 14 kJ/mol lower with outer waters, which is 2.5 powers of ten in a constant, and 13 as much higher. The largest fall was 25 kJ/mol. Of 925 searches of outer waters on ions that had several, 1 ended over 25 kJ/mol above their middle one, or the lower of two. Such a stray is left out, but wouldn't be noticed in a complex with a ligand, which nearly always has only one. In 189 reactions with no outer waters, ωB97M-V/def2-QZVPPD was 2.9 kJ/mol from the main method on average (4.2% of their free energies' mean size). In 189 reactions with no outer waters, ωB97M-V by Psi4 was 0.9 kJ/mol from the main method on average (1.3% of their free energies' mean size).", "runs": "The runs below include those on rival forms, whose warnings needn't apply to the forms that are used."}, "results": [{"model": "with 12 outer waters", "equation": "[Hf(OH)₄(H₂O)₂] + NO₃⁻ + H⁺ ⇌ [Hf(NO₃)(OH)₃(H₂O)₃]", "known_error": "We found too few measured constants of this sort to check it. As a rough guide, this is the check of our binding constants. Against 553 binding constants that were measured, or follow from measured constants, ωB97M-V's values with 12 outer waters were 2.5 powers of ten off on average (50% of their mean size), with a mean error of +1.8.", "scatter": "Independent searches of one solute's outer waters scatter by about 6 kJ/mol, which here is a standard deviation of about 1.3 in the value.", "log₁₀ K of exchange": {"ωB97M-V": 4.6, "PBE0-D3(BJ)": 1.8, "r²SCAN-D4": 3.3, "CCSD(T)": 4.6}, "agreement": "The 4 methods agree in sign, and span 2.8, or 61% of ωB97M-V's value. They share the structures and the model of the water, whose errors aren't in that spread."}, {"model": "with no outer waters", "equation": "[Hf(OH)₄(H₂O)₂] + NO₃⁻ + H⁺ ⇌ [Hf(NO₃)(OH)₃(H₂O)₃]", "known_error": "We found too few measured constants of this sort to check it. As a rough guide, this is the check of our binding constants. Against 553 binding constants that were measured, or follow from measured constants, ωB97M-V's values with no outer waters were 9.3 powers of ten off on average (185% of their mean size), with a mean error of +9.3.", "log₁₀ K of exchange": {"ωB97M-V": 0.4, "PBE0-D3(BJ)": 1.8, "r²SCAN-D4": 2.6, "LC-ωPBE-D3(BJ)": 1.4, "CCSD(T)": 2.0}, "agreement": "The 5 methods agree in sign, and span 2.2. They share the structures and the model of the water, whose errors aren't in that spread.", "in_another_continuum": {"ωB97M-V in C-PCM": -0.3}}], "free_energy's_parts_kJ_per_mol": {"ωB97M-V energy in a vacuum": -1512.7, "ωB97M-V SMD solvation": 289.3, "the protons' cited hydration": 1112.5, "B3LYP-D4 nuclear motion, with spin and symmetry": 108.6, "total with no outer waters": -2.2, "ωB97M-V change to the model with outer waters": -24.1, "total with 12 outer waters": -26.3}, "species": [{"species": "[Hf(OH)₄(H₂O)₂]", "spin": "singlet", "coordination_number": 6, "shape": "distorted octahedral", "opposite_each_other": ["H₂O and OH", "H₂O and OH", "OH and OH"], "bonds_to_the_centre": [{"donor": "OH", "B3LYP-D4_lengths_Å": [2.021, 2.024, 2.038, 2.04], "ωB97M-V_bond_orders": [0.82, 0.81, 0.76, 0.76]}, {"donor": "H₂O", "B3LYP-D4_lengths_Å": [2.356, 2.368], "ωB97M-V_bond_orders": [0.29, 0.28]}], "ωB97M-V_charges_e": {"Hf": 1.69, "H₂O, on average": 0.17, "OH, on average": -0.51}, "most_positive_proton": {"on": "O", "ωB97M-V_charge_e": 0.435, "B3LYP-D4_bond_length_Å": 0.971}, "ωB97M-V_levels_eV": {"highest filled": -10.552, "lowest empty": 0.599}, "ωB97M-V_dipole_D": 15.72, "ωB97M-V_SMD_solvation_energy_kJ_per_mol": -217.2, "CCSD_T1_diagnostic": 0.015, "B3LYP-D4_zero_point_energy_kJ_per_mol": 253.5, "symmetry_number": 2, "searched": {"relaxations by the learned potential": 264, "constitutions ranked by DFT": 9, "forms that DFT began to relax": 6}, "other_forms": [{"form": "[Hf(OH)₄(H₂O)]", "spin": "singlet", "shape": "trigonal bipyramidal", "donors": {"OH": 4, "H₂O": 1}, "free_energy_above_it_with_no_outer_waters_kJ_per_mol": {"ωB97M-V": 10.7, "PBE0-D3(BJ)": 4.7, "r²SCAN-D4": 11.2, "LC-ωPBE-D3(BJ)": 7.1}}], "its_clusters_with_outer_waters": [{"hydrogen_bonds_given_to_the_outer_waters": 7, "hydrogen_bonds_taken_from_them": 5, "ωB97M-V_charge_on_them_e": 0.03, "B3LYP-D4_bonds_to_the_centre_Å": {"OH": [1.998, 2.036, 2.067, 2.097], "H₂O": [2.283, 2.369]}, "ωB97M-V_chemical_potential_less_that_with_no_outer_waters_kJ_per_mol": -18.2}, {"hydrogen_bonds_given_to_the_outer_waters": 8, "hydrogen_bonds_taken_from_them": 5, "ωB97M-V_charge_on_them_e": 0.0, "B3LYP-D4_bonds_to_the_centre_Å": {"OH": [2.013, 2.021, 2.071, 2.114], "H₂O": [2.293, 2.334]}, "ωB97M-V_chemical_potential_less_that_with_no_outer_waters_kJ_per_mol": -17.4}, {"hydrogen_bonds_given_to_the_outer_waters": 6, "hydrogen_bonds_taken_from_them": 4, "ωB97M-V_charge_on_them_e": 0.13, "B3LYP-D4_bonds_to_the_centre_Å": {"OH": [2.0, 2.057, 2.061, 2.087], "H₂O": [2.28, 2.326]}, "ωB97M-V_chemical_potential_less_that_with_no_outer_waters_kJ_per_mol": -18.5}]}, {"species": "NO₃⁻", "spin": "singlet", "ωB97M-V_most_negative_donor's_charge_e": -0.6, "ωB97M-V_levels_eV": {"highest filled": -9.76, "lowest empty": 1.329}, "ωB97M-V_dipole_D": 0.0, "ωB97M-V_SMD_solvation_energy_kJ_per_mol": -255.6, "CCSD_T1_diagnostic": 0.0188, "B3LYP-D4_zero_point_energy_kJ_per_mol": 36.6, "symmetry_number": 6, "searched": {"relaxations by the learned potential": 132, "constitutions ranked by DFT": 1, "forms that DFT began to relax": 1}, "its_clusters_with_outer_waters": [{"hydrogen_bonds_given_to_the_outer_waters": 0, "hydrogen_bonds_taken_from_them": 5, "ωB97M-V_charge_on_them_e": -0.22, "ωB97M-V_chemical_potential_less_that_with_no_outer_waters_kJ_per_mol": 8.0}, {"hydrogen_bonds_given_to_the_outer_waters": 0, "hydrogen_bonds_taken_from_them": 5, "ωB97M-V_charge_on_them_e": -0.22, "ωB97M-V_chemical_potential_less_that_with_no_outer_waters_kJ_per_mol": 6.3}, {"hydrogen_bonds_given_to_the_outer_waters": 0, "hydrogen_bonds_taken_from_them": 6, "ωB97M-V_charge_on_them_e": -0.24, "ωB97M-V_chemical_potential_less_that_with_no_outer_waters_kJ_per_mol": 8.5}]}, {"species": "[Hf(NO₃)(OH)₃(H₂O)₃]", "spin": "singlet", "coordination_number": 7, "shape": "capped octahedral", "opposite_each_other": ["H₂O and OH"], "bonds_to_the_centre": [{"donor": "O of NO₃", "B3LYP-D4_lengths_Å": [2.359], "ωB97M-V_bond_orders": [0.31]}, {"donor": "OH", "B3LYP-D4_lengths_Å": [2.03, 2.031, 2.035], "ωB97M-V_bond_orders": [0.78, 0.78, 0.78]}, {"donor": "H₂O", "B3LYP-D4_lengths_Å": [2.298, 2.335, 2.335], "ωB97M-V_bond_orders": [0.34, 0.31, 0.32]}], "ωB97M-V_charges_e": {"Hf": 1.73, "NO₃": -0.72, "H₂O, on average": 0.17, "OH, on average": -0.5}, "most_positive_proton": {"on": "O", "ωB97M-V_charge_e": 0.439, "B3LYP-D4_bond_length_Å": 0.972}, "ωB97M-V_levels_eV": {"highest filled": -10.625, "lowest empty": 0.596}, "ωB97M-V_dipole_D": 9.92, "ωB97M-V_SMD_solvation_energy_kJ_per_mol": -183.4, "CCSD_T1_diagnostic": 0.0157, "B3LYP-D4_zero_point_energy_kJ_per_mol": 337.6, "symmetry_number": 1, "searched": {"relaxations by the learned potential": 528, "constitutions ranked by DFT": 39, "forms that DFT began to relax": 12}, "other_forms": [{"form": "[Hf(NO₃)(OH)₃(H₂O)₂]", "spin": "singlet", "shape": "octahedral", "donors": {"O of NO₃": 1, "OH": 3, "H₂O": 2}, "free_energy_above_it_with_no_outer_waters_kJ_per_mol": {"ωB97M-V": -19.0, "PBE0-D3(BJ)": -26.0, "r²SCAN-D4": -17.5, "LC-ωPBE-D3(BJ)": -26.4}}, {"form": "[Hf(NO₃)(OH)₃(H₂O)]", "spin": "singlet", "shape": "octahedral", "donors": {"O of NO₃": 2, "OH": 3, "H₂O": 1}, "free_energy_above_it_with_no_outer_waters_kJ_per_mol": {"ωB97M-V": -16.5, "PBE0-D3(BJ)": -23.8, "r²SCAN-D4": -13.5, "LC-ωPBE-D3(BJ)": -25.6}}], "B3LYP-D4_harmonic_wavenumbers_cm⁻¹": "39 49 76 82 109 118 129 146 151 164 176 179 197 206 221 233 259 269 279 288 296 320 324 366 431 470 495 501 562 575 594 617 625 627 658 724 758 828 860 1108 1330 1475 1573 1576 1590 3416 3738 3745 3786 3814 3820 3822 3825 3826", "B3LYP-D4_atoms_Å": "Hf 0.000 0.000 0.000; O -1.416 -1.293 -1.374; N -2.641 -1.642 -1.337; O -3.311 -1.444 -0.302; O -3.136 -2.171 -2.332; O 0.620 -2.243 0.183; O 0.976 2.119 -0.098; O 1.078 -0.085 -1.719; O -1.517 1.349 -0.137; O 1.254 0.130 1.591; O -1.434 -0.903 1.552; H 1.353 -0.632 2.179; H 1.945 2.109 -0.158; H -1.119 -1.709 1.992; H -2.431 1.030 -0.124; H 1.580 -2.391 0.151; H 1.079 -0.897 -2.245; H 0.672 2.657 -0.848; H 0.238 -2.828 -0.493; H -2.270 -1.150 1.086", "forms_compared_with_outer_waters": {"about": "Each is from its own search, and as DFT left it. Their free energies are by ωB97M-V and the learned potential's vibrations, and are unsure by about 10 kJ/mol. ", "forms": [{"form": "[Hf(NO₃)(OH)₃(H₂O)₃]", "spin": "singlet", "shape": "capped octahedral", "donors": {"O of NO₃": 1, "H₂O": 3, "OH": 3}, "free_energy_kJ_per_mol": 0}, {"form": "[Hf(NO₃)(OH)₃(H₂O)₂]", "spin": "singlet", "shape": "octahedral", "donors": {"O of NO₃": 1, "OH": 3, "H₂O": 2}, "free_energy_kJ_per_mol": 14}]}, "its_clusters_with_outer_waters": [{"hydrogen_bonds_given_to_the_outer_waters": 8, "hydrogen_bonds_taken_from_them": 8, "ωB97M-V_charge_on_them_e": -0.04, "B3LYP-D4_bonds_to_the_centre_Å": {"O of NO₃": [2.324], "OH": [2.047, 2.052, 2.078], "H₂O": [2.269, 2.299, 2.299]}, "ωB97M-V_chemical_potential_less_that_with_no_outer_waters_kJ_per_mol": -27.4}], "the_first_cluster's_B3LYP-D4_atoms_Å": "Hf 0.000 0.000 0.000; O -1.673 -1.158 -1.122; N -2.771 -1.744 -0.899; O -3.272 -1.729 0.245; O -3.334 -2.323 -1.835; O 0.248 -2.225 0.525; O 1.311 1.727 -0.671; O 1.051 -0.711 -1.645; O -1.350 1.497 -0.355; O 1.194 0.385 1.623; O -1.435 -0.392 1.753; H 1.002 -0.117 2.438; H 2.196 1.467 -1.007; H -0.995 -0.891 2.480; H -2.293 1.353 -0.122; H 1.035 -2.461 1.083; H 0.983 -1.669 -1.818; H 1.023 2.537 -1.167; H 0.279 -2.803 -0.272; H -2.193 -0.933 1.438; O -0.120 0.025 -4.002; H 0.370 -0.187 -3.168; H -0.646 0.819 -3.750; O -1.445 2.273 -2.973; H -0.796 2.998 -2.920; H -1.465 1.947 -2.036; O 0.339 -3.478 -1.933; H -0.232 -3.213 -2.700; H 0.971 -4.129 -2.272; O -0.752 3.977 0.605; H -0.050 3.756 1.260; H -1.039 3.082 0.286; O 3.515 0.237 -1.497; H 3.985 0.305 -2.341; H 2.664 -0.250 -1.684; O 1.248 3.030 2.339; H 1.232 2.066 2.099; H 1.012 3.057 3.278; O 2.350 -2.694 2.138; H 2.999 -2.024 1.801; H 2.803 -3.550 2.134; O 0.291 -1.498 3.611; H 1.042 -2.052 3.309; H 0.404 -1.376 4.566; O -1.288 -2.507 -3.927; H -2.074 -2.422 -3.354; H -0.947 -1.582 -4.010; O 0.503 4.048 -1.799; H 1.203 4.708 -1.909; H 0.064 4.251 -0.931; O 3.729 -0.515 1.241; H 2.848 -0.080 1.382; H 3.878 -0.397 0.281; O -4.077 1.145 0.257; H -4.298 1.585 1.092; H -4.088 0.196 0.471"}], "run_times": ["a search by a learned potential (OrbMol-v2, with a cheap continuum), with single points by B3LYP-D4 in C-PCM water in PySCF, 4 runs (3 to 23 atoms): 18 to 386 s each on 8 vCPUs (AMD EPYC).", "relaxation of the likeliest forms by B3LYP-D4 in C-PCM water, in PySCF, 4 runs (17 to 23 atoms): 162 to 875 s each on 8 vCPUs (AMD EPYC, Intel Xeon).", "a search by a learned potential (OrbMol-v2, with a cheap continuum), with single points and forces by B3LYP-D4 in C-PCM water in PySCF, 3 runs (21 to 23 atoms): 214 to 535 s each on 8 vCPUs (AMD EPYC).", "relaxation of the likeliest forms by B3LYP-D4 in C-PCM water, in PySCF, 2 runs (3 to 4 atoms): 17 to 21 s each on 4 vCPUs (AMD EPYC).", "vibrations by B3LYP-D4 in C-PCM water, in PySCF, 3 runs (3 to 12 atoms): 5 to 464 s each on 4 vCPUs (AMD EPYC, Intel Xeon).", "def2-TZVPD single points in PySCF, in four functionals in SMD water, and in ωB97M-V also in C-PCM and a vacuum, 11 runs (3 to 23 atoms): 11 to 1,004 s each on 4 vCPUs (AMD EPYC).", "vibrations by B3LYP-D4 in C-PCM water, in PySCF, 4 runs (14 to 20 atoms): 176 to 682 s each on 16 vCPUs (AMD EPYC, Intel Xeon).", "a search for forms with more bound waters by a learned potential (OrbMol-v2, with a cheap continuum), with single points by B3LYP-D4 in C-PCM water in PySCF, 2 runs (21 to 23 atoms): 82 to 96 s each on 8 vCPUs (AMD EPYC).", "a search of outer waters by a learned potential (OrbMol-v2, with a cheap continuum), 8 runs (40 to 56 atoms): 575 to 1,202 s each on 32 vCPUs (AMD EPYC, Intel Xeon).", "relaxation with outer waters by B3LYP-D4 in C-PCM water, in PySCF, 13 runs (40 to 56 atoms): 320 to 2,009 s each on 16 vCPUs (AMD EPYC, Intel Xeon).", "a search of outer waters by a learned potential (OrbMol-v2, with a cheap continuum), with a closed-shell stand-in for the centre, 5 runs (51 to 56 atoms): 645 to 1,786 s each on 32 vCPUs (AMD EPYC, Intel Xeon).", "vibrations with outer waters by B3LYP-D4 in C-PCM water, in PySCF, 12 runs (40 to 56 atoms): 1,091 to 2,496 s each on 32 vCPUs (AMD EPYC, Intel Xeon).", "def2-TZVPD single points in PySCF, in three functionals in SMD water, 3 runs (51 atoms): 943 to 1,152 s each on 16 vCPUs (AMD EPYC, Intel Xeon).", "def2-TZVPD single points in PySCF, in three functionals in SMD water, 3 runs (40 atoms): 1,095 to 1,129 s each on 8 vCPUs (Intel Xeon).", "def2-TZVPD single points in PySCF, in three functionals in SMD water, 2 runs (53 to 56 atoms): 777 to 1,009 s each on 32 vCPUs (AMD EPYC, Intel Xeon)."]}